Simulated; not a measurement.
{"formula": "C4H12CaO10", "space_group": "P-1", "property": "refractive index and optical absorption", "method": {"name": "r²SCAN+rVV10 by independent particles, moved to HSE06's gap, without excitons, local fields, phonons or spin–orbit coupling", "program": "dft", "known_error": "In our tests on 54 crystals with direct gaps over 1.2 eV, it missed the refractive index measured below the gap by 3% on average, while Abbe numbers were about a quarter too high, and absorption near the edge was often only half the measured."}, "notes": ["Local fields would lower the index and the absorption most for light polarised perpendicular to its chains.", "The onsets share the error of HSE06's gap. In our tests on 19 crystals other than halides to which it gave over 6 eV, HSE06 missed the measured gap, mostly an edge of absorption, by 0.65 eV on average, and was usually too narrow.", "Coordinates of k are in the reciprocal axes of the conventional cell.", "The remaining notes are on the crystal's structure and ground state.", "The gap in r²SCAN+rVV10 is typically 20 to 30% too narrow, by our tests."], "structure": {"cell": {"a": 6.097, "b": 8.205, "c": 10.229, "alpha": 94.67, "beta": 105.09, "gamma": 108.43}, "sites": [["Ca", "2i", 0.1491, 0.3026, 0.2263], ["H", "2i", 0.0217, 0.2542, 0.7937], ["H", "2i", 0.1827, 0.5112, 0.9313], ["H", "2i", 0.1804, 0.9419, 0.045], ["H", "2i", 0.2122, 0.8629, 0.6338], ["H", "2i", 0.2542, 0.7834, 0.0328], ["H", "2i", 0.2306, 0.0195, 0.4097], ["H", "2i", 0.2825, 1.008, 0.7668], ["H", "2i", 0.2636, 0.2613, 0.6283], ["H", "2i", 0.3315, 0.5265, 0.5684], ["H", "2i", 0.3881, 0.1937, 0.0352], ["H", "2i", 0.4726, 0.1715, 0.4435], ["H", "2i", 0.5122, 0.1589, 0.178], ["C", "2i", 0.0778, 0.369, 0.746], ["C", "2i", 0.1222, 0.6522, 0.3856], ["C", "2i", 0.3108, 0.3745, 0.7087], ["C", "2i", 0.488, 0.3566, 0.837], ["O", "2i", 0.1113, 0.8168, 0.004], ["O", "2i", 0.1185, 0.5232, 0.8348], ["O", "2i", 0.1834, 0.5222, 0.4091], ["O", "2i", 0.2168, 0.8818, 0.7303], ["O", "2i", 0.2129, 0.7997, 0.4636], ["O", "2i", 0.2978, 0.1417, 0.4013], ["O", "2i", 0.3272, 0.5137, 0.1003], ["O", "2i", 0.3541, 0.152, 0.1175], ["O", "2i", 0.416, 0.5319, 0.6668], ["O", "2i", 0.4336, 0.2099, 0.8752]], "relaxed_in": "r²SCAN+rVV10", "starting_structure": "a measured one from the Crystallography Open Database"}, "values": {"refractive_index_at_long_wavelengths": 1.56, "electronic_permittivity": 2.43, "refractive_index_at_589_nm": 1.57, "refractive_index_at_589_nm_by_polarisation": {"at 36° from c": 1.5, "at 51° from a": 1.59, "nearly perpendicular to the ac plane": 1.62}, "birefringence_at_long_wavelengths": 0.112, "birefringence_at_589_nm": 0.117, "abbe_number": 64, "onset_of_direct_absorption_at_1_per_μm_eV": 6.34, "onset_above_band_gap_eV": 0.2, "onset_of_direct_absorption_at_10_per_μm_eV": 6.39, "direct_absorption_at_589_nm_per_μm": 0, "efficiency_of_an_ideal_solar_cell_0.5_μm_thick_by_direct_absorption_percent": 0.0}, "ground_state": {"method": "r²SCAN+rVV10", "program": "dft", "energy_above_hull_meV_per_atom": 71, "magnetic_order": "none"}, "notes_on_the_results": {"notes": ["Every transition is moved up by 1.30 eV, which makes the least direct gap 6.24 eV, as in HSE06. The band gap in HSE06 is 6.14 eV, and without phonons nothing is absorbed between the two.", "The transition across r²SCAN+rVV10's least direct gap, at the zone-boundary point k = (0.5, 0, −0.5), is forbidden or nearly so: its Kane energy 2|p|²/m is under 0.01 eV. The first transition at that point whose mean Kane energy is 1 eV or more lies 0.16 eV higher.", "Some polarisation reaches 1 per μm at 6.27 eV, and at 6.44 eV all of them do, a spread of 0.17 eV. The first polarisation lies perpendicular to the ac plane and the last at 14° from c, 88° apart.", "Up to 13 eV, the mean ε₂, smoothed, has 5 peaks, of which the lowest in energy and the most prominent are 0.96 at 6.5 eV, 1.6 at 8.5 eV, 1.6 at 10.3 eV and 2.1 at 12.0 eV.", "The remaining notes are on the crystal's structure and ground state.", "Its volume ends 5% smaller than in the measured structure from which it began. The calculation leaves out thermal and zero-point expansion."]}, "run_times": {"this_property": ["HSE06 single point with band energies (54 atoms, 12 k-points, bands at 6 k-points): 53 s on 16 vCPUs (AMD EPYC).", "r²SCAN+rVV10 single point with independent-particle optics, 2 runs (54 atoms, 48 k-points): 36 s (1 k-point for the optics, 93 empty bands) and 11 min (130 empty bands) on 16 vCPUs (AMD EPYC).", "Together these used 3.2 vCPU-hours."]}}